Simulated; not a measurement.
{"series": "Selective deposition: RuCp₂ [bis(cyclopentadienyl)ruthenium], after each inhibitor, on two surfaces. The first is bare Ru(0001), and the second is methylated amorphous SiO₂ (a model of SiOCH), with 2.8 Si–CH₃ and 1.4 OH per nm²", "what_changes": "the inhibitor", "about": "These values are gathered from the members' own records, and the series may have further members that aren't given here. A pair of members is compared in the methods that have both. The methods disagree on it if two put it in opposite orders, each by more than any stated margin, and it's otherwise too close to tell if one is within that margin. Signs are counted likewise. A percentage is null where the mean size is within the margin. Agreement between methods doesn't show that they're right.", "quantities": [{"quantity": "the inhibitor's binding energy on the first clean surface less that on the second, in eV, which is negative where the first binds it more strongly", "methods_and_checks": ["Plane-wave PAW DFT, on periodic slabs. Learned potentials quenched any glass and proposed the poses and paths, and r²SCAN+rVV10 refined the lowest, so it gives the structures, bond lengths and charges. The other functionals' energies are single points on those structures, with hybrids only where the slab has a gap. A lower pose or path may exist, and only a few sorts of first reaction were searched. This method's transition states missed our check against measurements: r²SCAN+rVV10 put 18 of 19, mostly of small molecules on silicon and metals, lower against the gas than experiments do, and was off by 0.38 eV on average (76% of their mean size, or 3.7 decades in a rate at 250 °C), and rev-vdW-DF2 by 0.30 eV (59%). A second check judged r²SCAN+rVV10's mean errors by pass marks that we fixed beforehand. Its measurements are mostly of small molecules, and its desorptions mostly of weakly bound ones, near 200 K. The 55 free-energy barriers to desorption from metals were 22% off, mostly too high, which passes, but is no better than guessing one value for all (rev-vdW-DF2 was 30% off, mostly too low, and misses). Without Au and Ag r²SCAN+rVV10's error is 32%, which would miss. The 31 on bare oxides and graphite were 18% off, which passes (rev-vdW-DF2 was 29% off, and misses). The 20 prefactors of desorption were 1.5 decades off, mostly too high, which only just passes, but is no better than guessing one value for all. The 16 free-energy barriers to a first reaction on metals were 26% off, mostly too low, which misses (rev-vdW-DF2 was 26% off, mostly too low, and misses). The 14 free-energy barriers to a layer's decomposition on metals were 51% off, mostly too high, which misses, and is no better than guessing one value for all (rev-vdW-DF2 was 50% off, and misses). The worst was four times too high, in a perfect layer that left its fragments no free site, and 3 more layers gave no value. The 10 chances that a precursor reacts at a collision were 4.2 decades off, too high in 8, which misses, and is no better than guessing one value for all (rev-vdW-DF2 was 4.0 decades off, too high in 8, and misses). About half of those references are our estimates from the dose that saturates a face, whereas the calculation is for its best site. The 12 chances that H₂ or CH₄ reacts at a collision with a metal were 1.6 decades off, too high in 12, which passes (rev-vdW-DF2 was 1.0 decades off, too high in 10, and passes). The 43 full layers' densities were 27% off, which misses. On metals the outcome was right for 42 of 43 molecules that react on heating, and 18 of 27 that leave whole, which misses. Another 5 of its slowest cases hadn't ended. No rate was checked for a precursor of Mo, Ru or Hf, on a native oxide, or for any precursor on a layer. These are calculated steps on ideal slabs, and no forecast of whether or where a film grows, even where the methods agree. A rule that we built on such steps called 22 of 50 published cases of selective deposition rightly (44%), where always saying “no selectivity” gets 25."], "members": [{"member": "BuSH [butanethiol]", "r²SCAN+rVV10": -1.33, "rev-vdW-DF2": -1.02, "optB88-vdW": -0.75}, {"member": "EtOH [ethanol]", "r²SCAN+rVV10": -0.23, "rev-vdW-DF2": -0.09, "optB88-vdW": 0.01}, {"member": "Hacac [acetylacetone (enol)]", "r²SCAN+rVV10": -1.32, "rev-vdW-DF2": -0.88, "optB88-vdW": -0.51}, {"member": "Si(nPr)(OMe)₃ [trimethoxy(propyl)silane]", "r²SCAN+rVV10": -0.86, "rev-vdW-DF2": -0.5, "optB88-vdW": -0.31}, {"member": "SiMe₂(NMe₂)₂ [bis(dimethylamino)dimethylsilane]", "r²SCAN+rVV10": -1.16, "rev-vdW-DF2": -0.76, "optB88-vdW": -0.56}, {"member": "SiMe₃(NMe₂) [(dimethylamino)trimethylsilane]", "r²SCAN+rVV10": -0.61, "rev-vdW-DF2": -0.31, "optB88-vdW": -0.17}, {"member": "aniline", "r²SCAN+rVV10": -2.55, "rev-vdW-DF2": -2.12, "optB88-vdW": -1.62}, {"member": "butanal", "r²SCAN+rVV10": -0.83, "rev-vdW-DF2": -0.56, "optB88-vdW": -0.28}, {"member": "hexyne [3-hexyne]", "r²SCAN+rVV10": -2.81, "rev-vdW-DF2": -2.48, "optB88-vdW": -2.1}]}]}